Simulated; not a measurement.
{"material": "amorphous Si₀.₉Zn₀.₁O₁.₉ on monolayer MoS₂", "family": "amorphous insulators on monolayer channels", "design": {"channel": "MoS2", "host": "Si", "guest": "Zn", "share": 0.1, "nitrogen": 0}, "what": "one periodic stack of amorphous Si₀.₉Zn₀.₁O₁.₉ and monolayer MoS₂, with two interfaces", "formula": "Mo12Zn4H8O88S24Si40", "method": "A stack is periodic, with one perfect trigonal prismatic sheet of 12 formula units between the two faces of a film of the insulator. The film was melted and quenched alone by the learned potential PET-MAD, with every mass set to 25 u, and four hydrogens on each face, which extra anions balance (two H₂O in an oxide). Restraints kept it within 21 Å, the anions apart, and each hydrogen on an anion near its face. That potential, with D3's dispersion, laid the sheet on the film and set the stack's height. Then r²SCAN+rVV10 relaxed its atoms for up to about eight steps at Γ, and r²SCAN at one other k-point lined up the sheet and the film's middle by the potentials at their atoms. The insulator's edges are medians over 6 cells of the glass alone, which PET-MAD quenched and r²SCAN relaxed. They are from PBE0 with 1/ε∞ of exact exchange, in one snapshot of PET-MAD's zero-point and 300 K vibrations. The sheet is cut from the 2H crystal, as r²SCAN+rVV10 relaxes that. Its edges are the free sheet's in HSE06, each moved as spin–orbit coupling moves r²SCAN's. The code is our DFT code, but for the crystal, the spin–orbit shifts and the glass's ε∞, which are VASP's.", "check_against_measurements": {"summary": "This method failed its check, against 20 barriers for holes by photoemission on MoS₂ and WS₂ of one or more layers. A change of insulator was 1.31 eV off (root mean square), where 0.5 was allowed and predicting no change gives 1.28. The values were 1.0 eV off, and the worst, one each of TiO₂ and ZnO, 2.5 eV. Three changes of channel on silica were 0.95 eV off, against 0.57. Six conduction edges by internal photoemission were from 0.4 eV too low to 1.4 eV too high. These figures are from before hydrogen was tethered to the anions in the melt. The channel's gap, which the barrier for electrons subtracts, is unchecked, as are the density, the permittivity and the bonds.", "properties": {}}, "caveats": ["The barriers rest on the dipoles of the film's faces, which the potential and the assumed amount of hydrogen set, and the standard errors leave that out. The potential feels no long-range field, and nothing keeps a film unpolarised. So a stack's barriers are for the film's middle, between faces whose own can differ by 2 eV. An insulator that is grown on a sheet may meet it quite differently, and its screening of the sheet's gap isn't included.", "A stack has a gap if r²SCAN gives it over 0.3 eV at its one k-point. The others are averaged in, and the mean is unsound if they are the majority.", "By our own rule, a cell is partly crystallised if its cations' strongest Bragg peak is over half a perfect crystal's. Glassy ones have 0.15 to 0.4 of it, and some lie between.", "The hybrid's gaps of these glasses can miss those of real films by about 2 eV either way. Silica's is 9.9 eV against a measured 8.9 (Afanas'ev and Stesmans, 2000).", "The quick quench leaves defects in some films, such as molecules of water, or silicon with under four anions."], "against_photoemission": "This very pair wasn't compared. In the check's SiO₂ on monolayer MoS₂, the insulator's conduction edge over the channel's valence edge is 1.41 eV above one group's measured value. In the check's SiO₂ on multilayer MoS₂, the insulator's conduction edge over the channel's valence edge is 0.97 eV above one group's measured value. This design may miss by another amount.", "this_stack": {"electron_barrier_ev": 2.754, "hole_barrier_ev": 4.06, "r2scan_gap_at_one_k_point_ev": 2.107}, "mean_of_all_stacks": {"electron_barrier_ev": 2.503, "hole_barrier_ev": 4.311, "percent_with_a_gap": 100.0}, "partly_crystallised": false, "strongest_bragg_peak_of_the_cations": 0.216, "closest_pair_across_without_hydrogen": {"atoms": "S–O", "angstrom": 2.94}, "hydrogens_on_no_anion": 0, "oxygens_with_two_or_more_hydrogens": 0, "silicons_with_under_four_anions": 0, "quench_ps": 13.8, "structure_from_learned_potential": {"lattice_angstrom": [[11.0, 0.0, 0.0], [-5.5, 9.526, 0.0], [0.0, 0.0, 26.742]], "sites_fractional": [["Mo", 0.1783, 0.6774, 0.049], ["S", 0.8462, 0.344, 0.9905], ["S", 0.8499, 0.3447, 0.1062], ["Mo", 0.3443, 0.0106, 0.0495], ["S", 0.0124, 0.6777, 0.991], ["S", 0.0124, 0.6781, 0.1072], ["Mo", 0.179, 0.1771, 0.0489], ["S", 0.8464, 0.8443, 0.9904], ["S", 0.8463, 0.8449, 0.1069], ["Mo", 0.3458, 0.5108, 0.0488], ["S", 0.0135, 0.1766, 0.9902], ["S", 0.013, 0.1777, 0.1068], ["Mo", 0.5125, 0.8451, 0.049], ["S", 0.1805, 0.5125, 0.9904], ["S", 0.1794, 0.5109, 0.107], ["Mo", 0.5123, 0.3442, 0.0495], ["S", 0.1791, 0.0106, 0.9909], ["S", 0.1776, 0.011, 0.1074], ["Mo", 0.6802, 0.678, 0.0486], ["S", 0.3466, 0.3441, 0.9908], ["S", 0.345, 0.3444, 0.1072], ["Mo", 0.8468, 0.011, 0.0487], ["S", 0.5122, 0.6785, 0.9911], ["S", 0.5136, 0.6784, 0.1062], ["Mo", 0.6804, 0.1773, 0.0493], ["S", 0.3444, 0.8447, 0.9915], ["S", 0.3443, 0.8441, 0.1069], ["Mo", 0.8467, 0.5108, 0.0491], ["S", 0.5122, 0.1769, 0.9915], ["S", 0.5133, 0.1781, 0.1078], ["Mo", 0.0123, 0.8444, 0.049], ["S", 0.6793, 0.5095, 0.9913], ["S", 0.6797, 0.5116, 0.1074], ["Mo", 0.0145, 0.344, 0.0481], ["S", 0.6797, 0.0112, 0.9909], ["S", 0.6806, 0.0111, 0.1072], ["Si", 0.946, 0.0071, 0.4939], ["O", 0.3525, 0.9039, 0.7857], ["O", 0.8946, 0.8312, 0.7393], ["Si", 0.7103, 0.4423, 0.5331], ["O", 0.1618, 0.6493, 0.6952], ["Si", 0.9012, 0.0985, 0.6056], ["O", 0.9403, 0.5766, 0.346], ["O", 0.4257, 0.2957, 0.2386], ["O", 0.8648, 0.0951, 0.8682], ["O", 0.3035, 0.3484, 0.7756], ["Si", 0.4035, 0.5247, 0.6321], ["O", 0.7725, 0.4191, 0.4215], ["O", 0.5295, 0.6863, 0.6278], ["Si", 0.8372, 0.8648, 0.2559], ["Si", 0.9694, 0.9021, 0.7915], ["O", 0.8085, 0.573, 0.842], ["O", 0.1739, 0.246, 0.271], ["O", 0.0451, 0.5022, 0.4208], ["O", 0.0339, 0.7841, 0.6709], ["Zn", 0.5523, 0.0051, 0.8626], ["O", 0.8557, 0.8263, 0.8372], ["Si", 0.4254, 0.9189, 0.7311], ["O", 0.6306, 0.1575, 0.4622], ["Si", 0.6712, 0.2521, 0.4128], ["O", 0.6585, 0.0004, 0.3136], ["Si", 0.9466, 0.7204, 0.4917], ["Si", 0.557, 0.3545, 0.6261], ["Si", 0.4623, 0.7594, 0.4266], ["Si", 0.9468, 0.1571, 0.8151], ["O", 0.5505, 0.3709, 0.7565], ["Si", 0.8769, 0.7294, 0.6923], ["Si", 0.1973, 0.279, 0.4427], ["O", 0.466, 0.3688, 0.8491], ["O", 0.0756, 0.3162, 0.8236], ["Si", 0.2737, 0.9762, 0.8131], ["O", 0.1436, 0.5228, 0.3298], ["Si", 0.8667, 0.3557, 0.2424], ["Si", 0.1698, 0.5015, 0.388], ["O", 0.9618, 0.6875, 0.434], ["O", 0.8101, 0.371, 0.5335], ["O", 0.9342, 0.0291, 0.2408], ["O", 0.4426, 0.0409, 0.2428], ["O", 0.5817, 0.0538, 0.7325], ["Si", 0.9283, 0.5451, 0.4052], ["O", 0.8602, 0.2225, 0.6006], ["Si", 0.2317, 0.4267, 0.8046], ["O", 0.6303, 0.3244, 0.672], ["O", 0.7476, 0.3366, 0.2037], ["O", 0.3057, 0.5212, 0.6772], ["Si", 0.7819, 0.1586, 0.327], ["Si", 0.0062, 0.1858, 0.2646], ["O", 0.6961, 0.7829, 0.5543], ["Si", 0.0651, 0.604, 0.3059], ["Si", 0.4233, 0.1912, 0.5371], ["Si", 0.634, 0.8454, 0.3277], ["Si", 0.7323, 0.6662, 0.8436], ["O", 0.2405, 0.6191, 0.534], ["O", 0.2155, 0.7768, 0.607], ["O", 0.306, 0.23, 0.4207], ["O", 0.4113, 0.0464, 0.5162], ["O", 0.9801, 0.8802, 0.4963], ["O", 0.4058, 0.3655, 0.3341], ["O", 0.0565, 0.1382, 0.4604], ["O", 0.2682, 0.405, 0.4846], ["O", 0.7645, 0.3298, 0.7509], ["Si", 0.2823, 0.6196, 0.716], ["O", 0.5838, 0.8099, 0.3845], ["Si", 0.4168, 0.3025, 0.7927], ["O", 0.5267, 0.7208, 0.475], ["O", 0.7621, 0.9595, 0.6273], ["Si", 0.3251, 0.2637, 0.2851], ["O", 0.3374, 0.5146, 0.8517], ["Si", 0.5171, 0.0099, 0.4868], ["O", 0.9641, 0.2823, 0.2302], ["O", 0.6959, 0.7876, 0.2211], ["Si", 0.5274, 0.7129, 0.2329], ["Si", 0.2213, 0.462, 0.5324], ["Si", 0.135, 0.6578, 0.565], ["O", 0.4639, 0.2082, 0.5968], ["O", 0.2735, 0.1811, 0.5337], ["O", 0.7962, 0.5699, 0.714], ["O", 0.3191, 0.629, 0.4072], ["O", 0.7864, 0.7417, 0.6468], ["O", 0.7603, 0.196, 0.3826], ["O", 0.0146, 0.0651, 0.7948], ["O", 0.1072, 0.8883, 0.8014], ["O", 0.3065, 0.4553, 0.5818], ["O", 0.5292, 0.229, 0.3839], ["O", 0.4252, 0.772, 0.7227], ["O", 0.3182, 0.9236, 0.6894], ["Si", 0.6505, 0.8457, 0.5078], ["Si", 0.3914, 0.2387, 0.3706], ["O", 0.9433, 0.0618, 0.5502], ["O", 0.7903, 0.597, 0.5082], ["O", 0.2258, 0.5389, 0.7682], ["O", 0.9789, 0.5201, 0.2554], ["O", 0.4604, 0.4185, 0.6453], ["Zn", 0.2918, 0.95, 0.2883], ["O", 0.0522, 0.3535, 0.535], ["O", 0.9346, 0.1723, 0.3193], ["Si", 0.6942, 0.7927, 0.6152], ["O", 0.8343, 0.147, 0.7743], ["O", 0.1721, 0.7646, 0.2968], ["O", 0.4738, 0.8424, 0.8949], ["O", 0.6312, 0.16, 0.8252], ["O", 0.7871, 0.9379, 0.4725], ["O", 0.9387, 0.8001, 0.2471], ["Si", 0.4904, 0.5284, 0.8525], ["O", 0.5556, 0.3308, 0.51], ["O", 0.4662, 0.8058, 0.2067], ["O", 0.5923, 0.9508, 0.5246], ["O", 0.4379, 0.5538, 0.2134], ["O", 0.1629, 0.3526, 0.3964], ["Si", 0.181, 0.7861, 0.6655], ["O", 0.6788, 0.469, 0.5902], ["O", 0.5119, 0.7283, 0.2927], ["O", 0.0622, 0.7101, 0.5255], ["O", 0.0173, 0.5157, 0.5941], ["Si", 0.9295, 0.3629, 0.5665], ["O", 0.7726, 0.2725, 0.2919], ["O", 0.046, 0.1505, 0.6356], ["Zn", 0.1753, 0.1792, 0.588], ["O", 0.3394, 0.1349, 0.7942], ["O", 0.3109, 0.9796, 0.8727], ["O", 0.3035, 0.1223, 0.3223], ["Zn", 0.5591, 0.2369, 0.2237], ["O", 0.78, 0.8482, 0.3137], ["O", 0.5974, 0.6171, 0.8052], ["O", 0.4406, 0.8909, 0.4431], ["Si", 0.6995, 0.1699, 0.7714], ["Si", 0.6885, 0.4049, 0.7243], ["O", 0.6196, 0.623, 0.8924], ["H", 0.9054, 0.7014, 0.2504], ["H", 0.4689, 0.974, 0.2305], ["H", 0.3868, 0.7573, 0.1848], ["H", 0.4551, 0.4771, 0.221], ["H", 0.5353, 0.8055, 0.9011], ["H", 0.8718, 0.018, 0.882], ["H", 0.281, 0.8906, 0.8889], ["H", 0.7507, 0.4727, 0.8454]]}, "structure_after_r2scan": {"lattice_angstrom": [[11.0, 0.0, 0.0], [-5.5, 9.526, 0.0], [0.0, 0.0, 26.742]], "sites_fractional": [["Mo", 0.2276, 0.7333, 0.048], ["S", 0.8937, 0.3994, 0.9899], ["S", 0.8967, 0.3999, 0.1065], ["Mo", 0.3932, 0.067, 0.0482], ["S", 0.0606, 0.7329, 0.9898], ["S", 0.0616, 0.7335, 0.1068], ["Mo", 0.2271, 0.2326, 0.0477], ["S", 0.8939, 0.8994, 0.99], ["S", 0.8946, 0.8998, 0.1069], ["Mo", 0.3944, 0.5662, 0.0478], ["S", 0.0596, 0.2319, 0.9893], ["S", 0.0614, 0.2332, 0.1064], ["Mo", 0.5608, 0.9002, 0.0486], ["S", 0.2281, 0.567, 0.9894], ["S", 0.2282, 0.5666, 0.1063], ["Mo", 0.561, 0.4001, 0.0483], ["S", 0.227, 0.066, 0.9895], ["S", 0.2269, 0.0671, 0.1068], ["Mo", 0.7282, 0.7326, 0.0485], ["S", 0.3947, 0.3997, 0.9894], ["S", 0.3932, 0.3989, 0.106], ["Mo", 0.8937, 0.0662, 0.0485], ["S", 0.5625, 0.7344, 0.9905], ["S", 0.561, 0.7323, 0.1061], ["Mo", 0.7279, 0.2334, 0.0489], ["S", 0.3944, 0.901, 0.9902], ["S", 0.3933, 0.9009, 0.1063], ["Mo", 0.8948, 0.566, 0.0487], ["S", 0.5614, 0.2334, 0.9901], ["S", 0.5593, 0.2327, 0.1069], ["Mo", 0.0611, 0.9, 0.0483], ["S", 0.7291, 0.5663, 0.9904], ["S", 0.7277, 0.5658, 0.1073], ["Mo", 0.0613, 0.3997, 0.0477], ["S", 0.7266, 0.0665, 0.9903], ["S", 0.7275, 0.0664, 0.1074], ["Si", 0.9371, 0.9943, 0.4939], ["O", 0.3294, 0.8796, 0.7863], ["O", 0.8803, 0.8168, 0.7404], ["Si", 0.7004, 0.4292, 0.5331], ["O", 0.1467, 0.6291, 0.695], ["Si", 0.891, 0.0842, 0.6055], ["O", 0.9311, 0.564, 0.3459], ["O", 0.4211, 0.2879, 0.2384], ["O", 0.8427, 0.0879, 0.8706], ["O", 0.282, 0.3248, 0.7759], ["Si", 0.3924, 0.5101, 0.6318], ["O", 0.7636, 0.4063, 0.4216], ["O", 0.5163, 0.6723, 0.6266], ["Si", 0.8256, 0.8551, 0.2542], ["Si", 0.9485, 0.8818, 0.7943], ["O", 0.7838, 0.5446, 0.843], ["O", 0.1683, 0.2361, 0.2715], ["O", 0.0361, 0.49, 0.4208], ["O", 0.0149, 0.7611, 0.6723], ["Zn", 0.533, 0.9797, 0.8629], ["O", 0.8335, 0.7984, 0.8382], ["Si", 0.4053, 0.9, 0.7321], ["O", 0.6233, 0.1447, 0.4622], ["Si", 0.6628, 0.2393, 0.4127], ["O", 0.6502, 0.9907, 0.3126], ["Si", 0.9361, 0.7065, 0.4916], ["Si", 0.5489, 0.3415, 0.6265], ["Si", 0.4542, 0.7473, 0.4259], ["Si", 0.9246, 0.1391, 0.8172], ["O", 0.5293, 0.3497, 0.7565], ["Si", 0.8596, 0.7118, 0.6944], ["Si", 0.188, 0.2663, 0.4422], ["O", 0.4436, 0.3443, 0.8496], ["O", 0.0549, 0.2983, 0.8226], ["Si", 0.2547, 0.955, 0.8143], ["O", 0.135, 0.5122, 0.3297], ["Si", 0.8618, 0.346, 0.2418], ["Si", 0.1607, 0.4898, 0.3878], ["O", 0.952, 0.6745, 0.4339], ["O", 0.7999, 0.3575, 0.533], ["O", 0.9295, 0.0195, 0.2411], ["O", 0.434, 0.0332, 0.2396], ["O", 0.5599, 0.0369, 0.7338], ["Si", 0.919, 0.5323, 0.405], ["O", 0.849, 0.2073, 0.6], ["Si", 0.2129, 0.4058, 0.8048], ["O", 0.6199, 0.3109, 0.6728], ["O", 0.7442, 0.3261, 0.2023], ["O", 0.2946, 0.5053, 0.6771], ["Si", 0.7746, 0.1482, 0.3263], ["Si", 0.0007, 0.176, 0.2649], ["O", 0.6866, 0.7691, 0.5542], ["Si", 0.0566, 0.5938, 0.3057], ["Si", 0.4146, 0.1779, 0.5375], ["Si", 0.6233, 0.8345, 0.3262], ["Si", 0.7096, 0.6398, 0.8451], ["O", 0.2299, 0.6051, 0.5346], ["O", 0.1997, 0.7609, 0.6077], ["O", 0.2963, 0.2169, 0.42], ["O", 0.4031, 0.0339, 0.5161], ["O", 0.97, 0.8665, 0.4965], ["O", 0.4, 0.3547, 0.3342], ["O", 0.048, 0.1252, 0.4604], ["O", 0.2583, 0.3913, 0.4846], ["O", 0.7448, 0.3108, 0.7538], ["Si", 0.2688, 0.6019, 0.7161], ["O", 0.5737, 0.7981, 0.3832], ["Si", 0.3961, 0.2798, 0.7931], ["O", 0.5191, 0.7081, 0.4742], ["O", 0.7517, 0.9449, 0.6269], ["Si", 0.3199, 0.2538, 0.2848], ["O", 0.3148, 0.4888, 0.8529], ["Si", 0.509, 0.9973, 0.4867], ["O", 0.9603, 0.2736, 0.2306], ["O", 0.6844, 0.7889, 0.2195], ["Si", 0.5156, 0.7062, 0.231], ["Si", 0.2104, 0.4476, 0.5323], ["Si", 0.1228, 0.6424, 0.5652], ["O", 0.458, 0.1953, 0.5968], ["O", 0.2644, 0.1674, 0.5349], ["O", 0.7777, 0.5534, 0.717], ["O", 0.3101, 0.6167, 0.4072], ["O", 0.7702, 0.7244, 0.6483], ["O", 0.7517, 0.1841, 0.3821], ["O", 0.9908, 0.0439, 0.7991], ["O", 0.0874, 0.8694, 0.8044], ["O", 0.2945, 0.4396, 0.5818], ["O", 0.5202, 0.2158, 0.3843], ["O", 0.4097, 0.7557, 0.7226], ["O", 0.298, 0.9047, 0.6904], ["Si", 0.6415, 0.8323, 0.5077], ["Si", 0.3833, 0.226, 0.3701], ["O", 0.9347, 0.0483, 0.5503], ["O", 0.7795, 0.5836, 0.508], ["O", 0.2135, 0.5214, 0.7683], ["O", 0.9722, 0.5108, 0.2552], ["O", 0.4515, 0.4056, 0.6447], ["Zn", 0.2856, 0.938, 0.2853], ["O", 0.0412, 0.3396, 0.5344], ["O", 0.9275, 0.1615, 0.3194], ["Si", 0.6824, 0.7777, 0.6152], ["O", 0.807, 0.1207, 0.7774], ["O", 0.1633, 0.7556, 0.2979], ["O", 0.4715, 0.8122, 0.8899], ["O", 0.6038, 0.1378, 0.827], ["O", 0.7782, 0.9258, 0.4725], ["O", 0.9198, 0.7833, 0.2436], ["Si", 0.4682, 0.5041, 0.8541], ["O", 0.5453, 0.3182, 0.5102], ["O", 0.4442, 0.7904, 0.2052], ["O", 0.583, 0.937, 0.5246], ["O", 0.4327, 0.5476, 0.2108], ["O", 0.1534, 0.3405, 0.3961], ["Si", 0.1631, 0.7659, 0.6664], ["O", 0.6712, 0.4557, 0.5905], ["O", 0.5, 0.7195, 0.291], ["O", 0.0505, 0.6946, 0.5255], ["O", 0.0057, 0.4999, 0.5942], ["Si", 0.9183, 0.3479, 0.5662], ["O", 0.7672, 0.2633, 0.2913], ["O", 0.0352, 0.1369, 0.6359], ["Zn", 0.1659, 0.1661, 0.5889], ["O", 0.3207, 0.1122, 0.7937], ["O", 0.2977, 0.9611, 0.8733], ["O", 0.2982, 0.1117, 0.3214], ["Zn", 0.5543, 0.2304, 0.2209], ["O", 0.7683, 0.8353, 0.3122], ["O", 0.575, 0.593, 0.8067], ["O", 0.4323, 0.8783, 0.4431], ["Si", 0.6761, 0.1499, 0.7738], ["Si", 0.6711, 0.3872, 0.7263], ["O", 0.5973, 0.596, 0.894], ["H", 0.8821, 0.6834, 0.2441], ["H", 0.456, 0.9651, 0.2254], ["H", 0.3629, 0.7351, 0.1846], ["H", 0.4502, 0.4713, 0.2185], ["H", 0.5463, 0.7986, 0.902], ["H", 0.8966, 0.1067, 0.9009], ["H", 0.2537, 0.8748, 0.8923], ["H", 0.7272, 0.445, 0.8486]]}, "definitions": "The barrier for holes is the channel's valence edge less the insulator's, and that for electrons is the insulator's conduction edge less the channel's. By our own rule, the glass's valence edge passes over one filled level for every 20 anions, which in oxides usually puts it 0.2 to 0.7 eV under the highest, and with nitrogen can put it further. Its conduction edge passes over up to as many empty levels that are spread over fewer than ten atoms.", "run_times": ["r²SCAN and HSE06 on the channel in our DFT code, 2 runs (3 to 12 atoms): 8 to 30 s each on 16 vCPUs (AMD EPYC, Intel Xeon).", "melt, quench and vibrations of the glass with PET-MAD, 6 runs (116 atoms): 1,247 to 2,965 s each on 4 vCPUs (AMD EPYC, Intel Xeon).", "r²SCAN relaxation of the glass in our DFT code, 6 runs (116 atoms): 167 to 259 s each on 16 vCPUs (AMD EPYC, Intel Xeon).", "levels of the glass in our DFT code, once with HSE06 and twice with dielectric-dependent PBE0, 6 runs (116 atoms): 216 to 389 s each on 16 vCPUs (AMD EPYC, Intel Xeon).", "melt and quench of the film with PET-MAD, 16 runs (140 atoms): 1,826 to 2,728 s each on 4 vCPUs (AMD EPYC).", "relaxation of the sheet on the film with PET-MAD and D3, 16 runs (176 atoms): 410 to 1,169 s each on 4 vCPUs (AMD EPYC).", "r²SCAN+rVV10 relaxation of the stack in our DFT code, 16 runs (176 atoms): 52 to 173 s each on 16 vCPUs (AMD EPYC, Intel Xeon)."]}